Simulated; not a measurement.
{"formula": "V2AuAl", "space_group": "P4/mmm", "property": "plasma frequency and Fermi velocity", "method": {"name": "r²SCAN", "program": "The DFT code and BoltzTraP2 26.3.1", "known_error": "In our tests on 28 metals, its plasma frequencies missed the measured ones by 13% in the median and were mostly too high, most of all in the magnets Fe and FeSn, at 1.7 and 2.6 times the measured."}, "notes": ["BoltzTraP2 interpolated the bands from 165 irreducible k-points. The sums over the Fermi surface are at 300 K, without spin–orbit coupling. The plasma frequency is Drude's, unscreened. All electrons are taken to have one mean free path λ, which isn't calculated. Correlations that make electrons heavier are left out.", "These are the figures of the magnetic order that is given, and can change much with that order.", "The remaining notes are on the crystal's structure and ground state.", "r²SCAN can give a metal moments that are too large, or that the real one lacks, and can choose the wrong order.", "r²SCAN's large moments on V made several metals' volumes over 5% too large in our tests."], "structure": {"cell": {"a": 3.731, "c": 4.297}, "sites": [["V", "2e", 0, 0.5, 0.5], ["Au", "1a", 0, 0, 0], ["Al", "1c", 0.5, 0.5, 0]], "relaxed_in": "r²SCAN", "starting_structure": "a calculated one from the Alexandria database"}, "values": {"plasma_frequency_eV": 3.88, "rms_fermi_velocity_1e5_m_per_s": 4.83, "resistivity_times_mean_free_path_1e-16_ohm_m2": 16.7, "lowest_plasma_frequency_eV": 3.04, "highest_plasma_frequency_eV": 4.24, "resistivity_times_mean_free_path_along_best_axis_1e-16_ohm_m2": 14.0, "resistivity_times_mean_free_path_along_worst_axis_1e-16_ohm_m2": 27.4}, "ground_state": {"method": "r²SCAN", "program": "dft", "energy_above_hull_meV_per_atom": 0, "magnetic_order": "antiferromagnetic"}, "notes_on_the_results": {"notes": ["The plasma frequency is 4.24 eV in the ab plane and 3.04 along c, with a root mean square of 3.88. On their own k-mesh, these sums have 0.37 states per eV and atom at the Fermi level.", "The resistivity times λ is 14.0 × 10⁻¹⁶ Ω m² in the ab plane and 27.4 along c, with a harmonic mean of 16.7."]}, "run_times": {"this_property": ["r²SCAN single point with band energies, 3 runs (8 atoms, 726 k-points, spin-polarised): from 8 s (bands at 72 k-points) to 15 s (bands at 165 k-points) on 16 vCPUs (AMD EPYC), summing to 34 s.", "BoltzTraP2, band interpolation and Boltzmann transport, 2 runs (8 atoms, 10 bands): 9 s (72 irreducible k-points) and 9 s (165 irreducible k-points) on 4 vCPUs (AMD EPYC).", "Together these used 10 vCPU-minutes."]}}